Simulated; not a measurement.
{"formula": "CuSn", "space_group": "Cmcm", "property": "relaxed structure and formation energy", "method": {"name": "r²SCAN", "program": "dft", "known_error": "On alloys and other crystals with few anions or none in our tests, it missed measured formation enthalpies by 0.05 eV per atom and volumes by 1.5% on average. Its competing phases and elements may have used any of our builds. Put on one zero, their energies agreed within 0.13 meV per atom in nine of ten, but about one magnetic run in fifty ended in another state."}, "notes": ["A learned potential took the relaxation's first steps, and DFT finished it. No distortion of lower symmetry was looked for, except any that an order of spins or orbitals brings, so the crystal may be unstable against one.", "The values with spin–orbit coupling rest on a further run, with no atom moved. All the others leave it out.", "The hull is built from a list of measured and predicted phases of these elements, in the same method. Most of those were relaxed by a learned potential and then loosely by DFT, which in a few left the potential's cell as it was.", "In our tests the cohesive energies of 22 transition metals missed by 0.4 eV per atom on average, and a compound carries its elements' errors in proportion.", "The states at the Fermi level are averaged over about 0.1 eV.", "The formation energy is relative to fcc Cu and grey Sn.", "r²SCAN puts grey tin, the reference for Sn, about 0.1 eV per atom too far below white tin, the metal (against the real difference in Mehl et al., arXiv:2010.07168). So a metal's formation energy can be about 0.1 eV too high for each Sn atom, as our fit to measured intermetallics also finds, with a wide scatter. That changes its energy above the hull only where elemental Sn is a competing phase."], "values": {"formation_energy_eV_per_atom": 0.097, "energy_above_hull_meV_per_atom": 97, "cohesive_energy_eV_per_atom": 3.48, "band_gap_eV": 0.0, "states_at_fermi_level_per_eV_per_atom": 0.31, "unenhanced_sommerfeld_coefficient_mJ_per_K2_per_mol_of_atoms": 0.73, "density_g_per_cm3": 8.31, "volume_Å3_per_atom": 18.21, "magnetic_order": "none", "formation_energy_with_spin_orbit_eV_per_atom": 0.1, "band_gap_with_spin_orbit_eV": 0.0, "states_at_fermi_level_with_spin_orbit_per_eV_per_atom": 0.31, "dimensions_of_bonding": 3, "is_polar": false, "nearest_neighbours_Å": {"Cu–Cu": 2.49, "Cu–Sn": 2.66}, "neighbours": {"Cu": "2 Cu at 2.49 Å and 7 Sn (1 at 2.66, 2 at 2.76 and 4 at 2.86 Å)", "Sn": "7 Cu (1 at 2.66, 2 at 2.76 and 4 at 2.86 Å)"}, "shortest_distances_of_other_pairs_Å": {"Sn–Sn": 3.27}, "lowest_mixture_of_other_formulas": [{"formula": "Cu", "share_of_atoms": 0.5}, {"formula": "Sn", "share_of_atoms": 0.5}], "energy_above_that_mixture_meV_per_atom": 97}, "measured": ["Measured on CuSn (P63/mmc): volume 19.33 Å³/atom (diffraction)."], "structure": {"cell": {"a": 3.834, "b": 9.292, "c": 4.09}, "sites": [["Cu", "4c", 0, 0.0763, 0.25], ["Sn", "4c", 0, 0.3626, 0.25]], "relaxed_in": "r²SCAN", "before_relaxation": {"source": "a calculated one from the Alexandria database", "space_group": "Cmcm", "cell": {"a": 3.814, "b": 9.681, "c": 4.078}, "sites": [["Cu", "4c", 0, 0.0767, 0.25], ["Sn", "4c", 0, 0.3582, 0.25]]}}, "notes_on_the_results": {"notes": ["Another structure of this formula, one from the Materials Project in space group P6_3/mmc, lies 85 meV per atom below the crystal. That structure has a formation energy of 0.011 eV per atom and 18.6 Å³ per atom, and is listed with 4 atoms in its primitive cell. On its own mesh of k-points, that structure's gap is zero in r²SCAN. The Materials Project or the COD lists a sample in that space group.", "No lower state came from starting with parallel spins."]}, "run_times": {"relaxation_and_ground_state": ["The learned potential PET-MAD, first guess at the structure, which DFT may not use (4 atoms): 13 s on 4 vCPUs (AMD EPYC).", "r²SCAN single point, 4 runs (4 atoms): from 6 s (480 k-points, light settings) to 15 s (480 k-points, spin-polarised, light settings) on 4 vCPUs (Intel Xeon), summing to 42 s.", "r²SCAN relaxation (4 atoms, 480 k-points, 6 steps): 18 s on 4 vCPUs (Intel Xeon).", "r²SCAN relaxation (4 atoms, 2,880 k-points, 7 steps): 42 s on 16 vCPUs (Intel Xeon).", "r²SCAN single point with band energies (4 atoms, 600 k-points, bands at 481 k-points): 23 s on 4 vCPUs (Intel Xeon).", "r²SCAN single point with density of states (4 atoms, 2,058 k-points): 29 s on 4 vCPUs (Intel Xeon).", "r²SCAN+SOC single point with density of states (4 atoms, 2,058 k-points): 36 s on 16 vCPUs (Intel Xeon).", "Together these used 29 vCPU-minutes."]}}